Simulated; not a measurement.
{"formula": "Cu3(AsO4)2", "space_group": "P2_1/c", "property": "vacancy", "of": {"defect": "As vacancy", "charge": 0}, "method": {"name": "r²SCAN supercell, relaxed in a fixed cell", "program": "dft", "known_error": "In 25 pure metals the vacancy's energy was 0.3 eV from the measured one on average and up to 1.1 eV off, and five vacancies other than O's in compounds with a gap were 0.2 to 1.1 eV too low; no alloy or metallic compound was checked, and of magnetic compounds only two oxides, whose O vacancies were 0.3 and 0.9 eV too high."}, "notes": ["It is in an antiferromagnetic supercell of 104 atoms that repeats every 10.2 Å.", "In the compound the chemical potential of As is at most its element's, and wherever it is lower, the vacancy costs less by as much.", "Only the neutral defect was calculated, though in a crystal with a gap a charged one may cost less.", "The remaining notes are on the crystal's structure and ground state.", "r²SCAN can choose the wrong magnetic order, or give one to a crystal that really has none."], "caution": "Some of these results are doubtful; see the notes after them.", "structure": {"cell": {"a": 5.416, "b": 11.589, "c": 5.092, "beta": 111.84}, "sites": [["Cu", "2a", 0, 0, 0], ["Cu", "4e", 0.3559, 0.1639, 0.7488], ["As", "4e", 0.2352, 0.6147, 0.1088], ["O", "4e", 0.0417, 0.1845, 0.4079], ["O", "4e", 0.2306, 0.0106, 0.7913], ["O", "4e", 0.2792, 0.5823, 0.805], ["O", "4e", 0.493, 0.1881, 0.1709]], "relaxed_in": "r²SCAN", "starting_structure": "a measured one from the Crystallography Open Database"}, "values": {"formation_energy_with_its_atom_put_in_its_element_eV": 7.62, "the_same_with_no_atom_moved_eV": 11.17, "element_as": "black As (space group Cmce, not its usual form)", "change_of_net_moment_muB": 1.0}, "ground_state": {"method": "r²SCAN", "program": "dft", "energy_above_hull_meV_per_atom": 0, "magnetic_order": "antiferromagnetic"}, "notes_on_the_results": {"notes": ["Those differ slightly, which adds to the error of any difference between the runs, and can by itself fail a check.", "Relaxing moves the nearest atoms: 4 O by between 1.06 Å inwards and 0.38 Å outwards. That counts only the distance from the site, and the whole move is up to 1.87 Å. The distances that shorten by 0.4 Å or more, to under 3.6 Å, are 1 O–O from 2.76 to 1.33 Å, 1 As–O from 2.85 to 1.94 Å, 1 O–O from 2.91 to 1.39 Å, 1 Cu–O from 3.91 to 2.85 Å, 1 Cu–O from 3.77 to 2.96 Å, 1 Cu–O from 4.65 to 3.00 Å and 6 more, which may include new bonds.", "The crystal's gap in r²SCAN is 1.24 eV, and the vacancy leaves 2.0 electrons in it, about 0.5 eV above the valence band, and 1.0 empty states in it, about 0.9 eV above the valence band. Further empty levels lie down to about 0.2 eV under the conduction band, and further filled levels lie up to about 0.1 eV above the valence band.", "A learned potential (PET-OMat) gave DFT its first guess. It also pushed the atoms around this vacancy to look for other minima, and the lowest that it reached in that way led DFT to the form that counts. Such a search can miss a still lower one. Ten further starting structures for DFT had a new bond or two between the vacancy's anions, or one anion moved into the empty site. Those gave no clearly lower form. Also relaxed: the same site from a starting structure with an anion in the empty site, 0.03 eV higher (its largest move is O's 1.83 Å, its shortest new contact is O–O at 1.34 Å and its highest filled level lies about 0.5 eV above the valence band); the same site from a starting structure with bonded anions, 0.35 eV higher (its largest move is O's 1.68 Å, its shortest new contact is O–O at 1.23 Å and its highest filled level lies about 0.5 eV above the valence band); the same site from a starting structure with an anion in the empty site, 0.45 eV higher (its largest move is O's 1.81 Å, its shortest new contact is O–O at 1.32 Å and its highest filled level lies about 0.5 eV above the valence band); the same site from a starting structure with an anion in the empty site, 0.60 eV higher; the same site from its first guess, 0.77 eV higher; the same site from a starting structure with bonded anions, 0.83 eV higher; the same site from a starting structure with bonded anions, 0.97 eV higher; the same site from a starting structure with bonded anions, 0.99 eV higher; the same site from a starting structure with bonded anions, 1.20 eV higher; the same site from the undistorted crystal, 1.69 eV higher.", "The remaining notes are on the crystal's structure and ground state.", "Without a U, the gap in r²SCAN of a compound with moments on an open d shell can be several times too narrow."]}, "run_times": {"this_property": ["The learned potential PET-OMat, relaxations of a supercell with a vacancy (103 atoms, 1 defect position): 4.0 min on 16 vCPUs (AMD EPYC).", "r²SCAN relaxation in a fixed cell, 12 runs (6 k-points, spin-polarised): from 97 s (104 atoms, 6 steps) to 7.4 min (103 atoms, 14 steps) on 16 vCPUs (AMD EPYC), summing to 48 min.", "r²SCAN single point, 2 runs (26 atoms, spin-polarised): 20 s (24 k-points) and 59 s (64 k-points) on 4 vCPUs (Intel Xeon 6975P-C).", "r²SCAN single point, 9 runs (103 atoms, spin-polarised): from 66 s to 4.1 min (both of those: 6 k-points) on 16 vCPUs (AMD EPYC), summing to 20 min.", "r²SCAN relaxation in a fixed cell, 3 runs (103 atoms, 6 k-points, spin-polarised): from 45 min (12 steps) to 75 min (20 steps) on 16 vCPUs (AMD EPYC), summing to 3.0 h.", "Together these used 68 vCPU-hours.", "Its runs, timed or not, include those on the perfect crystal, but not any shared ones behind its element's energy."]}}